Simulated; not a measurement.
{"formula": "SrInIO6", "space_group": "P-31c", "property": "spin–orbit splittings at the band edges", "method": {"name": "r²SCAN with spin–orbit coupling", "program": "dft", "known_error": "In our tests on 11 semiconductors with no atom heavier than tellurium, r²SCAN's split-off energies were typically 5% under the measured ones (in Carrier and Wei, arXiv:cond-mat/0403409), while its gaps are usually too narrow, and its spin splittings have had only one test against measurement (Sakano et al., arXiv:1205.3005)."}, "notes": ["The bands, and so the gap, were made self-consistent with spin–orbit coupling, with no atom moved.", "The crystal has an inversion, which with time reversal keeps every level twofold, so no band's spins are split.", "The remaining notes are on the crystal's structure and ground state.", "The gap in r²SCAN is typically 20 to 30% too narrow, by our tests."], "values": {"r²SCAN_gap_without_the_coupling_eV": 3.03, "r²SCAN_gap_with_the_coupling_eV": 3.04, "valence_top_at": "H", "conduction_bottom_at": "Γ", "valence_spin_splitting_meV": 0, "valence_spin_splitting_coefficient_α_eV_Å": 0, "conduction_spin_splitting_meV": 0, "conduction_spin_splitting_coefficient_α_eV_Å": 0}, "structure": {"cell": {"a": 5.412, "c": 10.489}, "sites": [["Sr", "2b", 0, 0, 0], ["In", "2c", "1/3", "2/3", 0.25], ["I", "2d", "2/3", "1/3", 0.25], ["O", "12i", 0.0384, 0.3915, 0.6466]], "relaxed_in": "r²SCAN", "starting_structure": "a calculated one from the Alexandria database"}, "ground_state": {"method": "r²SCAN", "program": "dft", "energy_above_hull_meV_per_atom": 0, "magnetic_order": "none"}, "notes_on_the_results": {"notes": ["Without the coupling, neither edge is a threefold level that lies clear of the other bands, so no split-off energy is given."]}, "run_times": {"this_property": ["r²SCAN+SOC single point with band energies (18 atoms, 48 k-points, with a search for the band edges over many further k-points): 14 s on 16 vCPUs (AMD EPYC)."]}}